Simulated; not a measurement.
{"formula": "Ba2In3Sn", "space_group": "Cm", "property": "relaxed structure and formation energy", "method": {"name": "r²SCAN", "program": "dft", "known_error": "On alloys and other crystals with few anions or none in our tests, it missed measured formation enthalpies by 0.05 eV per atom and volumes by 1.5% on average. Its competing phases and elements may have used any of our builds. Put on one zero, their energies agreed within 0.13 meV per atom in nine of ten, but about one magnetic run in fifty ended in another state."}, "notes": ["A learned potential took the relaxation's first steps, and DFT finished it. No distortion of lower symmetry was looked for, except any that an order of spins or orbitals brings, so the crystal may be unstable against one.", "The values with spin–orbit coupling rest on a further run, with no atom moved. All the others leave it out.", "The hull is built from a list of measured and predicted phases of these elements, in the same method. Most of those were relaxed by a learned potential and then loosely by DFT, which in a few left the potential's cell as it was.", "The states at the Fermi level are averaged over about 0.1 eV.", "A label such as Ba1 counts that element's sites, in the structure's order.", "The formation energy is relative to bcc Ba, tetragonal In and grey Sn.", "Our list of phases has no other structure of this formula, so none was compared.", "r²SCAN puts grey tin, the reference for Sn, about 0.1 eV per atom too far below white tin, the metal (against the real difference in Mehl et al., arXiv:2010.07168). So a metal's formation energy can be about 0.1 eV too high for each Sn atom, as our fit to measured intermetallics also finds, with a wide scatter. That changes its energy above the hull only where elemental Sn is a competing phase."], "structure": {"cell": {"a": 12.363, "b": 4.962, "c": 8.301, "beta": 128.23}, "sites": [["Ba", "2a", 0, 0, 0], ["Ba", "2a", 0.113, 0, 0.6381], ["In", "2a", 0.3733, 0, 0.575], ["In", "2a", 0.41, 0, 0.2499], ["In", "2a", 0.7105, 0, 0.3999], ["Sn", "2a", 0.7371, 0, 0.0593]], "relaxed_in": "r²SCAN", "before_relaxation": {"source": "a calculated one from the Alexandria database", "space_group": "Cm", "cell": {"a": 12.458, "b": 5.088, "c": 8.314, "beta": 129.92}, "sites": [["Ba", "2a", 0, 0, 0], ["Ba", "2a", 0.1178, 0, 0.6267], ["In", "2a", 0.3902, 0, 0.5876], ["In", "2a", 0.4039, 0, 0.2339], ["In", "2a", 0.7203, 0, 0.4004], ["Sn", "2a", 0.7234, 0, 0.0317]]}}, "values": {"formation_energy_eV_per_atom": -0.635, "energy_above_hull_meV_per_atom": 43, "cohesive_energy_eV_per_atom": 3.06, "band_gap_eV": 0.0, "states_at_fermi_level_per_eV_per_atom": 0.38, "unenhanced_sommerfeld_coefficient_mJ_per_K2_per_mol_of_atoms": 0.89, "density_g_per_cm3": 6.13, "volume_Å3_per_atom": 33.33, "magnetic_order": "none", "formation_energy_with_spin_orbit_eV_per_atom": -0.64, "band_gap_with_spin_orbit_eV": 0.0, "states_at_fermi_level_with_spin_orbit_per_eV_per_atom": 0.38, "dimensions_of_bonding": 3, "is_polar": true, "nearest_neighbours_Å": {"In–In": 2.95, "In–Sn": 3.01, "Ba–In": 3.57, "Ba–Sn": 3.58}, "neighbours": {"Ba1": "3 Sn (1 at 3.58 and 2 at 3.63 Å), 9 In at 3.64 to 4.12 Å and 4 Ba (1 at 4.02, 2 at 4.50 and 1 at 4.57 Å)", "Ba2": "9 In at 3.57 to 4.06 Å, 3 Sn (2 at 3.75 and 1 at 4.13 Å) and 4 Ba (1 at 4.02, 2 at 4.50 and 1 at 4.57 Å)", "In1": "3 In (2 at 2.95 and 1 at 3.00 Å), 6 Ba at 3.57 to 4.10 Å and 1 Sn at 3.74 Å", "In2": "2 In at 3.00 and 3.10 Å, 2 Sn at 3.01 Å and 6 Ba at 3.58 to 4.12 Å", "In3": "3 In (2 at 2.95 and 1 at 3.10 Å), 1 Sn at 3.04 Å and 6 Ba at 3.64 to 4.06 Å", "Sn": "3 In (2 at 3.01 and 1 at 3.04 Å) and 6 Ba at 3.58 to 4.13 Å [1 more In at 3.74 Å]"}, "lowest_mixture_of_other_formulas": [{"formula": "BaIn2", "space_group": "Imma", "share_of_atoms": 0.5, "formation_energy_eV_per_atom": -0.655, "structure_is_from": "the Materials Project"}, {"formula": "BaInSn", "space_group": "P6_3/mmc", "share_of_atoms": 0.5, "formation_energy_eV_per_atom": -0.702, "structure_is_from": "OQMD"}], "energy_above_that_mixture_meV_per_atom": 43}, "notes_on_the_results": {"notes": ["No moments survive from a start with parallel spins."]}, "run_times": {"relaxation_and_ground_state": ["The learned potential PET-MAD, first guess at the structure, which DFT may not use (6 atoms): 14 s on 4 vCPUs (AMD EPYC).", "r²SCAN single point, 4 runs (6 atoms): from 12 s (180 k-points, light settings) to 31 s (450 k-points) on 4 vCPUs (AMD EPYC), summing to 85 s.", "r²SCAN relaxation, 2 runs (6 atoms): 11 s (200 k-points, 5 steps) and 22 s (180 k-points, 10 steps) on 16 vCPUs (AMD EPYC).", "r²SCAN single point with band energies (6 atoms, 240 k-points, bands at 324 k-points): 18 s on 16 vCPUs (AMD EPYC).", "r²SCAN single point with density of states (6 atoms, 108 k-points, 864-point k-mesh for the density of states): 11 s on 16 vCPUs (AMD EPYC).", "r²SCAN+SOC single point with density of states (6 atoms, 108 k-points, 864-point k-mesh for the density of states): 57 s on 16 vCPUs (AMD EPYC).", "Together these used 38 vCPU-minutes."]}}